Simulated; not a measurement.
{"formula": "ScCoIr2B", "space_group": "P4/mmm", "property": "plasma frequency and Fermi velocity", "method": {"name": "r²SCAN", "program": "The DFT code and BoltzTraP2 26.3.1", "known_error": "In our tests on 28 metals, its plasma frequencies missed the measured ones by 13% in the median and were mostly too high, most of all in the magnets Fe and FeSn, at 1.7 and 2.6 times the measured."}, "notes": ["BoltzTraP2 interpolated the bands from 280 irreducible k-points. The sums over the Fermi surface are at 300 K, without spin–orbit coupling. The plasma frequency is Drude's, unscreened. All electrons are taken to have one mean free path λ, which isn't calculated. Correlations that make electrons heavier are left out.", "These are the figures of the magnetic order that is given, and can change much with that order.", "The remaining notes are on the crystal's structure and ground state.", "r²SCAN puts the magnetic metals Cr, Fe and Co too low in energy beside many of their compounds, so one that has been made can seem unstable, most of all where that element is among its competing phases.", "r²SCAN can give a metal moments that are too large, or that the real one lacks, and can choose the wrong order."], "structure": {"cell": {"a": 4.095, "c": 3.973}, "sites": [["Sc", "1a", 0, 0, 0], ["Co", "1c", 0.5, 0.5, 0], ["Ir", "2e", 0, 0.5, 0.5], ["B", "1d", 0.5, 0.5, 0.5]], "relaxed_in": "r²SCAN", "starting_structure": "a calculated one from the Alexandria database"}, "values": {"plasma_frequency_eV": 3.52, "rms_fermi_velocity_1e5_m_per_s": 4.67, "resistivity_times_mean_free_path_1e-16_ohm_m2": 20.3, "lowest_plasma_frequency_eV": 2.72, "highest_plasma_frequency_eV": 4.72, "resistivity_times_mean_free_path_along_best_axis_1e-16_ohm_m2": 12.9, "resistivity_times_mean_free_path_along_worst_axis_1e-16_ohm_m2": 28.5, "spin_polarisation_of_current_percent": 12}, "ground_state": {"method": "r²SCAN", "program": "dft", "energy_above_hull_meV_per_atom": 92, "magnetic_order": "ferromagnetic"}, "notes_on_the_results": {"notes": ["The plasma frequency is 2.72 eV in the ab plane and 4.72 along c, with a root mean square of 3.52.", "The resistivity times λ is 28.5 × 10⁻¹⁶ Ω m² in the ab plane and 12.9 along c, with a harmonic mean of 20.3.", "The mean plasma frequency is 2.63 eV for the majority spin and 2.33 eV for the minority spin, which add in squares. In these sums the two spins have 0.13 and 0.16 states per eV and atom, with root-mean-square velocities of 5.18 and 4.20 × 10⁵ m/s. With one relaxation time, the current's spin polarisation is 12%, in favour of the majority spin."]}, "run_times": {"this_property": ["r²SCAN single point with band energies (5 atoms, 1,792 k-points, bands at 115 k-points, spin-polarised): 21 s on 4 vCPUs (AMD EPYC).", "r²SCAN single point with band energies, 2 runs (5 atoms, 1,792 k-points, spin-polarised): 11 s (bands at 280 k-points) and 11 s (bands at 320 k-points) on 16 vCPUs (AMD EPYC).", "BoltzTraP2, band interpolation and Boltzmann transport, 2 runs (5 atoms, 5 bands): 9 s (115 irreducible k-points) and 10 s (280 irreducible k-points) on 4 vCPUs (Intel Xeon).", "Together these used 8.5 vCPU-minutes."]}}